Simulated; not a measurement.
{"formula": "NbP", "space_group": "P-6m2", "property": "electron–phonon coupling and superconductivity", "method": {"name": "Harmonic phonons and their coupling to the electrons by linear response in r²SCAN, without spin–orbit coupling, and then the isotropic Eliashberg equations, with an assumed μ* of 0.13, the conventional value (arXiv:cond-mat/9604124), which we take at the phonons' root mean square energy", "program": "dft", "known_error": "In our tests on 39 superconductors it gave 0.3 to 5.5 times the measured transition temperature, and typically 1.3 times, on 20 its λ was typically 1.5 times the value inferred from experiment, and a few metals that hardly superconduct, or don't, got transitions of up to 12 K."}, "notes": ["The mesh of phonons stands for a supercell 13 Å wide. The electrons' smearing of 0.4 eV, with which the phonons were calculated, can hide a weak charge-density wave. For the sums over the Fermi surface, the phonons and their coupling were interpolated onto a much denser mesh.", "A transition temperature of zero means that none was found down to 0.1 K."], "caution": "The crystal's structure or ground state is in some doubt; see the notes after the results.", "values": {"electron_phonon_coupling_lambda": 0.09, "lambda_by_the_element_that_moves": {"Nb": 0.05, "P": 0.04}, "three_lowest_branches_share_of_lambda_percent": 58, "most_strongly_coupled_share_of_the_zone_that_gives_half_of_lambda_percent": 12, "superconducting_temperature_K": 0.0, "superconducting_temperature_at_other_mu_star_K": {"0.10": 0, "0.16": 0}, "superconducting_temperature_anisotropic_K": 0.0, "sommerfeld_coefficient_with_phonon_enhancement_mJ_per_K2_per_mol_of_formula_units": 0.94, "states_of_both_spins_at_fermi_level_per_eV_per_atom": 0.18, "plasma_energy_eV": 2.2, "root_mean_square_fermi_speed_1e6_m_per_s": 0.4, "coupling_weighted_logarithmic_mean_phonon_energy_meV": 24, "coupling_weighted_root_mean_square_phonon_energy_meV": 32, "lambda_times_mean_square_phonon_energy_meV2": 95, "phonon_energy_below_which_half_of_lambda_lies_meV": 27, "highest_phonon_energy_meV": 49}, "measured": ["Measured on NbP (I41md): Sommerfeld coefficient 0.075 mJ/(K² mol of atoms) (below 10 K, from the heat capacity, on a single crystal)."], "structure": {"cell": {"a": 3.334, "c": 3.327}, "sites": [["Nb", "1a", 0, 0, 0], ["P", "1d", "1/3", "2/3", 0.5]], "relaxed_in": "r²SCAN", "starting_structure": "a calculated one from the Open Quantum Materials Database"}, "ground_state": {"method": "r²SCAN", "program": "dft", "energy_above_hull_meV_per_atom": 11, "magnetic_order": "none"}, "notes_on_the_results": {"notes": ["With an eighth of the points on the mesh for the Fermi surface, λ comes out within 1%. The full mesh's density of states is within 3% of the converged one. The phonons' own mesh wasn't refined.", "The remaining notes are on the crystal's structure and ground state.", "The crystal lies 11 meV per atom above another structure of this formula, one from the Materials Project in space group I4_1md."]}, "run_times": {"this_property": ["r²SCAN single point (2 atoms, 7×7×7 k-mesh): 4 s on 4 vCPUs (Intel Xeon).", "r²SCAN relaxation, 2 runs (2 atoms, 3 steps): 9 s (15×15×15 k-mesh) and 16 s (20×20×20 k-mesh) on 4 vCPUs (Intel Xeon).", "r²SCAN DFPT electron–phonon coupling with its ground state, Boltzmann resistivity and Eliashberg equations (2 atoms, 12×12×12 k-mesh, 4×4×4 q-mesh, 30×30×30 fine k- and q-mesh): 2.6 min on 16 vCPUs (Intel Xeon).", "Together these used 43 vCPU-minutes."]}}